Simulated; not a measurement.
{"formula": "LiClF", "space_group": "P-1", "property": "Bader charges", "method": {"name": "r²SCAN+rVV10, with Bader's analysis of the density", "program": "our DFT code", "known_error": "In our tests on over 100 crystals, our DFT code's and VASP's mean charges of an element differed by 0.01 e in the median, and by about 0.3 e at most, in perchlorates, where our DFT code's match a calculation with all the electrons."}, "notes": ["A Bader charge is not an oxidation state: in a salt it's usually smaller, and in an alloy it also counts how the atoms share the space.", "Our own script averages the atoms' charges, and gives any maximum of the density on a bond between two like atoms of a non-metal or metalloid to those atoms.", "The remaining notes are on the crystal's structure and ground state.", "The gap of a halide in r²SCAN+rVV10 is typically 25 to 35% too narrow, by our tests."], "structure": {"cell": {"a": 3.647, "b": 3.75, "c": 7.187, "alpha": 93.53, "beta": 93.03, "gamma": 90.15}, "sites": [["Li", "2i", 0.2527, 0.2515, 0.0205], ["Cl", "2i", 0.0823, 0.5884, 0.3793], ["F", "2i", 0.2563, 0.7573, 0.0504]], "relaxed_in": "r²SCAN+rVV10", "starting_structure": "a calculated one from the Alexandria database"}, "values": {"mean_charges_e": {"Li": 0.91, "Cl": -0.03, "F": -0.88}, "mean_basin_volumes_Å3": {"Li": 3.2, "Cl": 28.6, "F": 16.5}}, "ground_state": {"method": "r²SCAN+rVV10", "program": "our DFT code", "energy_above_hull_meV_per_atom": 108, "magnetic_order": "none"}, "run_times": {"this_property": ["Our DFT code, r²SCAN+rVV10 single point with Bader charges (6 atoms, 392 k-points): 9 s on 16 vCPUs (Intel Xeon)."]}}